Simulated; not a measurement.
{"formula": "NiSnSe", "space_group": "Pca2_1", "property": "Mössbauer parameters", "of": {"nucleus": "119Sn"}, "method": {"name": "r²SCAN", "program": "dft", "known_error": "In our tests its isomer shifts missed 27 measured ones by 0.12 mm/s on average, and its splittings were typically a quarter off, and too large for tin(II)."}, "notes": ["The parameters are for atoms at rest. Velocities are for the γ ray of 23.87 keV. The splitting has the sign of eQVzz, for the excited level's tabulated quadrupole moment Q of −132 mb (Stone, IAEA, INDC(NDS)-0833, 2021).", "The isomer shift is against CaSnO₃ or SnO₂, from the density at the nucleus by a straight line that is fitted to the measured shifts of 27 sites. How well it ranks similar crystals hasn't been tested.", "Spin–orbit coupling is left out, which can move the gradients at and beside Sn. In our tests it moved some heavy elements' by next to nothing, and Bi's in Bi₂Se₃ by over half."], "caution": "The crystal's structure or ground state is in some doubt; see the notes after the results.", "values": {"sites": {"Sn": {"isomer_shift_mm_per_s": 2.26, "quadrupole_splitting_mm_per_s": -1.39, "Vzz_1e21_V_per_m2": 16.5, "asymmetry": 0.33, "Vzz_axis": "towards a neighbouring Se"}}}, "structure": {"cell": {"a": 6.073, "b": 6.055, "c": 6.054}, "sites": [["Ni", "4a", 0.011, 0.2317, 0], ["Sn", "4a", 0.1284, 0.6255, 0.1242], ["Se", "4a", 0.1285, 0.1235, 0.3671]], "relaxed_in": "r²SCAN", "starting_structure": "a calculated one from the Alexandria database"}, "ground_state": {"method": "r²SCAN", "program": "dft", "energy_above_hull_meV_per_atom": 15, "magnetic_order": "none"}, "notes_on_the_results": {"notes": ["By Löwdin's projections, Sn's valence shell holds 1.57 s and 2.41 p electrons, of which the p orbital along the axis of Vzz holds 0.65 electrons, and the two across it 0.88 each on average. These counts move charge from anions to cations, so they compare only between sites with like neighbours, and to about 0.03 electron. In our tests such counts followed large changes of a gradient, but not always those of about 10%. In a few test crystals an s electron was worth about +3.6 mm/s of shift, and a p electron −0.4.", "The remaining notes are on the crystal's structure and ground state.", "The crystal lies 15 meV per atom above another structure of this formula, one built by analogy in space group Pbca."]}, "run_times": {"this_property": ["r²SCAN single point with electric field gradients (12 atoms, 896 k-points): 70 s on 16 vCPUs (Intel Xeon).", "r²SCAN single point with electric field gradients (12 atoms, 392 k-points): 2.1 min on 4 vCPUs (Intel Xeon).", "r²SCAN single point (12 atoms, 392 k-points): 3.0 min on 4 vCPUs (Intel Xeon).", "Together these used 39 vCPU-minutes."]}}